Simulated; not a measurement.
{"formula": "CaGa2S4", "space_group": "Fddd", "property": "lattice thermal conductivity", "of": {"temperature_K": 300}, "method": {"name": "the phonons' Boltzmann equation with three-phonon, four-phonon and isotope scattering, and wave-like tunnelling between branches, on forces from r²SCAN", "program": "The DFT code, phono3py 4.13 and FourPhonon 1.3, with our own scripts for the force constants", "known_error": "In our test of r²SCAN near 300 K on 44 crystals that are bonded in three dimensions, it lay typically 13% above single crystals' measured values and 50% above polycrystals', and one in ten was off by a factor of 2."}, "notes": ["The crystal is taken as perfectly ordered, and any mixing of its elements on one kind of site, as in a solid solution, would usually lower the conductivity, and greatly if their masses differ widely.", "The conductivity is a mean over directions, for the perfect lattice as it is at 0 K, whether or not that survives to this temperature.", "The force constants were fitted to the forces in 36 randomly displaced supercells, with Born charges found by perturbation theory with r²SCAN.", "The strongest bonds set the cubic forces' share, which says little of a loosely held atom.", "The carriers' medians are weighted by the heat that each mode carries, and that of the free path needn't be the product of the other two. These medians follow whichever modes still carry the heat, so more scattering can raise them.", "Branches are counted from the lowest at each wavevector.", "The phonons' mesh has 180 wavevectors, and a listed mode's share of the heat is that of all its equivalent wavevectors together. The modes nearest Γ also stand for the longer waves that the mesh misses, so their shares, and those of the lowest frequencies, depend on the mesh.", "Tunnelling between branches is in the conductivity, and is left out of the shares of the heat and of the medians.", "An element's sites are numbered in the order in which the structure lists them.", "Wavevectors q are in the reciprocal axes of the conventional cell.", "The remaining notes are on the crystal's structure and ground state.", "The gap in r²SCAN is typically 20 to 30% too narrow, by our tests."], "structure": {"origin_choice": 2, "cell": {"a": 12.15, "b": 20.129, "c": 20.23}, "sites": [["Ca", "8a", 0.125, 0.125, 0.125], ["Ca", "8b", 0.125, 0.125, 0.625], ["Ca", "16g", 0.125, 0.125, 0.3728], ["Ga", "32h", 0.0861, 0.3043, 0.2498], ["Ga", "32h", 0.1243, 0.2617, 0.7507], ["S", "32h", 0.0008, 0.3439, 0.4986], ["S", "32h", 0.0015, 0.2502, 0.6653], ["S", "32h", 0.0014, 0.0002, 0.9147], ["S", "32h", 0.0158, 0.0814, 0.7512]], "relaxed_in": "r²SCAN", "starting_structure": "a calculated one from the Materials Project"}, "values": {"conductivity_W_per_m_K": 2.2, "conductivity_by_axis_W_per_m_K": {"a": 2.9, "b": 2.1, "c": 1.5}, "isotopically_pure_conductivity_W_per_m_K": 2.2, "conductivity_in_100_nm_grains_W_per_m_K": 1.5, "conductivity_by_axis_within_one_100_nm_grain_W_per_m_K": {"a": 2.0, "b": 1.6, "c": 1.0}, "frequency_below_which_heat_is_carried_in_100_nm_grains_cm-1": {"50%": 50, "90%": 112}, "percent_of_heat_by_the_lowest_three_branches_in_100_nm_grains": 56, "lattice_thermal_diffusivity_mm2_per_s": 1.3, "isochoric_heat_capacity_MJ_per_m3_K": 1.69, "heat_carriers": {"median_free_path_nm": 38, "median_speed_km_per_s": 2.8, "median_lifetime_ps": 12, "percent_of_heat_capacity_that_carries_half_the_heat": 0.43}, "frequency_below_which_heat_is_carried_cm-1": {"50%": 40, "90%": 91}, "percent_of_heat_by_frequency_cm-1": {"0 to 40": 50, "40 to 60": 25, "60 to 80": 12, "80 to 100": 5, "100 to 120": 2, "120 to 140": 1, "over 140": 5}, "percent_of_heat_by_branch": {"1": 16, "2": 28, "3": 25, "4": 7, "5": 3, "6": 3, "7 to 168": 18}, "modes_that_carry_the_most_heat": [{"branch": 3, "at": "q = (1/5, 0, 0)", "equivalent_wavevectors": 2, "frequency_cm-1": 33, "speed_km_per_s": 5.9, "lifetime_ps": 55, "percent_of_heat": 7.1}, {"branch": 2, "at": "q = (1/5, 1/3, 0)", "equivalent_wavevectors": 4, "frequency_cm-1": 27, "speed_km_per_s": 3.4, "lifetime_ps": 46, "percent_of_heat": 3.4}, {"branch": 2, "at": "q = (1/5, 0, 1/3)", "equivalent_wavevectors": 4, "frequency_cm-1": 24, "speed_km_per_s": 3.0, "lifetime_ps": 56, "percent_of_heat": 3.3}, {"branch": 3, "at": "q = (0, 1/3, 0)", "equivalent_wavevectors": 2, "frequency_cm-1": 29, "speed_km_per_s": 5.2, "lifetime_ps": 29, "percent_of_heat": 2.8}, {"branch": 3, "at": "q = (1/5, 0, 1/3)", "equivalent_wavevectors": 4, "frequency_cm-1": 39, "speed_km_per_s": 5.1, "lifetime_ps": 16, "percent_of_heat": 2.7}, {"branch": 2, "at": "q = (1/5, 1/3, 1/3)", "equivalent_wavevectors": 8, "frequency_cm-1": 30, "speed_km_per_s": 3.2, "lifetime_ps": 24, "percent_of_heat": 2.6}, {"branch": 3, "at": "q = (0, 0, 1/3)", "equivalent_wavevectors": 2, "frequency_cm-1": 25, "speed_km_per_s": 4.5, "lifetime_ps": 36, "percent_of_heat": 2.6}, {"branch": 3, "at": "q = (1/5, 1/3, 0)", "equivalent_wavevectors": 4, "frequency_cm-1": 42, "speed_km_per_s": 5.1, "lifetime_ps": 14, "percent_of_heat": 2.3}], "heat_capacity_weighted_anharmonic_linewidth_percent_of_frequency": 2.0, "cubic_forces_at_classical_thermal_displacements_percent_of_harmonic": 17, "four_phonon_percent_of_heat_carrying_phonons_scattering": 6, "tunnelling_percent_of_conductivity": 18}, "ground_state": {"method": "r²SCAN", "program": "dft", "energy_above_hull_meV_per_atom": 0, "magnetic_order": "none"}, "notes_on_the_results": {"notes": ["The conductivity would be 5% higher without four-phonon scattering, and 3% higher in the relaxation-time approximation.", "Our own correction for the longest sound waves, which phono3py's mesh samples poorly, gives 14% of the conductivity.", "The grains' walls are taken to scatter every phonon. The conductivity in grains includes 0.39 W/(m K) of tunnelling, which was calculated again with the walls' scattering added to the modes' widths. The values by axis within one grain include tunnelling.", "Tunnelling isn't calculated again for the mean values without four-phonon scattering and with one isotope of each element, but is held at 0.39 W/(m K).", "By the fitted force constants, the lowest optical mode at Γ is 55 cm⁻¹, moving the atoms mostly along b, with 58% of its kinetic energy on Ga (36% on Ga1 and 23% on Ga2) and 41% on S (12% on S1 and 11% on S4); and the lowest mode of the waves that double the cell, at the zone-boundary point q = (0, 0, 1), is 35 cm⁻¹, moving the atoms mostly along b, with 49% of its kinetic energy on Ga (27% on Ga1 and 23% on Ga2) and 41% on S (11% on S1 and 11% on S4). Under 40 cm⁻¹ the fit can be off by tens of cm⁻¹, and can hide a weak instability. A mode can be low because its atoms are heavy, so these shares needn't show which atom is held most loosely.", "A separate calculation of its harmonic spectrum, by frozen waves, found no imaginary mode at its own wavevectors."]}, "run_times": {"this_property": ["Drawing of randomly displaced supercells: 6 s on 4 vCPUs (AMD EPYC).", "r²SCAN single point, 40 runs: from 17 s (224 atoms, 1 k-point) to 2.1 min (280 atoms, 4 k-points) on 16 vCPUs, summing to 36 min.", "r²SCAN DFPT permittivity and Born charges with their ground state (56 atoms, 2×2×2 k-mesh, further k-points of its own for the field's response): 92 s on 16 vCPUs (AMD EPYC).", "phono3py and FourPhonon, phonon Boltzmann transport with three-phonon scattering and randomly sampled four-phonon processes, after a fit of force constants to given forces (56 atoms, 180 three-phonon q-points): 57 min on 16 vCPUs (AMD EPYC).", "Together these used 25 vCPU-hours."]}}